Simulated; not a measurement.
{"formula": "Hf4Nb2C3P3", "space_group": "C2/c", "property": "orbital make-up of the electronic states", "method": {"name": "r²SCAN, with Löwdin's projections of the states", "program": "our DFT code", "known_error": "In our tests on 61 crystals, our DFT code and VASP agreed within 0.05 eV on a centre and 1 point on a share nine times in ten, but another choice of orbitals often changes a share by 10 to 60% of itself, and typically moves a centre by 0.1 eV, or by 0.3 for an early metal's d and 0.7 for a metal's p."}, "notes": ["Our DFT code projects the states on free atoms' orbitals, made orthogonal by Löwdin's method, and our own script averages over energy, so counts and shares are approximate.", "A shell's centre is the mean energy of the middle 80% of its filled states, over all its element's atoms, and its marks are the means around their 10% and 90% points. Its count includes its share of the bonds, so a formally empty shell has one too.", "Energies are from the Fermi level, and states are counted down to −17 eV. A shell may have gaps between its marks, so its centre is a mean and needn't be a level. Weight in a distant band can pull a mark far out, and the centre too.", "Densities of states are of both spins, and are converged to about 5%, except beside narrow peaks and in dips. Those at the Fermi level are averaged over about 0.1 eV, so beside a steep edge they take in its tail.", "The rest of the states lies in shells that aren't named, such as most elements' outer s, or in no orbital, as between the atoms. Most metals' empty p shells aren't projected on, so their neighbours' counts and shares take in part of that weight.", "These states are calculated without spin–orbit coupling, which would split Hf 5d."], "structure": {"cell": {"a": 10.097, "b": 5.838, "c": 12.335, "beta": 105.82}, "sites": [["Hf", "8f", 0.1183, 0.0822, 0.1048], ["Hf", "8f", 0.2145, 0.0838, 0.3952], ["Nb", "8f", 0.0506, 0.4164, 0.901], ["C", "4c", 0.25, 0.25, 0], ["C", "8f", 0.0837, 0.2491, 0.5], ["P", "4e", 0, 0.9063, 0.25], ["P", "8f", 0.1616, 0.4216, 0.25]], "relaxed_in": "r²SCAN", "starting_structure": "a calculated one from the Open Quantum Materials Database"}, "values": {"filled_shells": {"Hf 5d": {"electrons_per_atom": 3.0, "centre_eV": null, "lower_mark_eV": null, "upper_mark_eV": -0.7}, "Nb 4d": {"electrons_per_atom": 4.1, "centre_eV": -3.2, "lower_mark_eV": null, "upper_mark_eV": -0.5}, "C 2p": {"electrons_per_atom": 3.3, "centre_eV": -3.64, "lower_mark_eV": -5.4, "upper_mark_eV": -2.2}, "P 3p": {"electrons_per_atom": 3.7, "centre_eV": -3.42, "lower_mark_eV": -5.6, "upper_mark_eV": -1.2}}, "states_at_the_fermi_level_per_eV_per_atom": 0.26, "mean_states_per_eV_per_atom_in_ranges_from_the_fermi_level": {"−1.5 to 0 eV": 0.37, "−0.3 to 0 eV": 0.33, "0 to 0.3 eV": 0.19, "0 to 1.5 eV": 0.25}, "shares_at_the_fermi_level_percent": {"Hf 5d": 43, "Nb 4d": 33, "P 3p": 11, "C 2p": 7, "the rest": 5}, "states_at_the_fermi_level_per_eV_per_atom_of_its_element": {"Hf 5d": 0.34, "Nb 4d": 0.52, "C 2p": 0.078, "P 3p": 0.12}}, "ground_state": {"method": "r²SCAN", "program": "our DFT code", "energy_above_hull_meV_per_atom": 16, "magnetic_order": "none"}, "notes_on_the_results": {"notes": ["Part of Hf 5d lies far down, among the s bands, which pull its lower mark down to −9.9 eV, and can pull its centre too, which comes out at −3.70 eV, so neither is given as a value.", "Part of Nb 4d lies far down, among the s bands, which pull its lower mark down to −8.3 eV, so that isn't given as a value.", "Within 1.5 eV of the Fermi level the density of states, per eV and atom and averaged over about 0.1 eV, is highest (0.49) at −0.55 eV. Within 1.5 eV of the Fermi level it is lowest (0.12) at +0.40 eV."]}, "run_times": {"this_property": ["Our DFT code, r²SCAN single point with density of states (24 atoms, 147 k-points, 1,014-point k-mesh for the density of states): 3.1 min on 16 vCPUs (Intel Xeon)."]}}